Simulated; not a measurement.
{"formula": "PtAsSe4", "space_group": "C2/m", "property": "electric field gradients and quadrupole couplings", "method": {"name": "r²SCAN+rVV10", "program": "dft", "known_error": "In our tests on 74 crystals, 83 quadrupole couplings of various elements lay typically 10% from the measured ones, and within 25% four times in five, though small ones can be far off."}, "notes": ["The gradients are for atoms at rest. Vzz is the tensor's principal value of largest size. A coupling is the size of eQVzz/h, for the isotope's tabulated quadrupole moment Q (Stone, IAEA, INDC(NDS)-0833, 2021). A site's number counts its element's sites in the structure's order.", "Spin–orbit coupling is left out, which can move the gradients at and beside Pt. In our tests it moved some heavy elements' by next to nothing, and Bi's in Bi₂Se₃ by over half."], "caution": "Some of these results are doubtful; see the notes after them.", "values": {"sites": {"Pt": {"Vzz_1e21_V_per_m2": null}, "As": {"Vzz_1e21_V_per_m2": 4.42, "asymmetry": 0.58, "Vzz_axis": "at 56° to its shortest bond (to Se)", "isotope": "75As", "quadrupole_coupling_size_MHz": 33.2, "highest_NQR_line_MHz": 17.5}, "Se1": {"Vzz_1e21_V_per_m2": 8.24, "asymmetry": 0.08}, "Se2": {"Vzz_1e21_V_per_m2": -8.0, "asymmetry": 0.32}}}, "structure": {"cell": {"a": 13.074, "b": 3.637, "c": 6.346, "beta": 118.1}, "sites": [["Pt", "2a", 0, 0, 0], ["As", "2d", 0, 0.5, 0.5], ["Se", "4i", 0.1293, 0, 0.8052], ["Se", "4i", 0.3772, 0, 0.7237]], "relaxed_in": "r²SCAN+rVV10", "starting_structure": "a calculated one from the Alexandria database"}, "ground_state": {"method": "r²SCAN+rVV10", "program": "dft", "energy_above_hull_meV_per_atom": 48, "magnetic_order": "none"}, "notes_on_the_results": {"notes": ["In 10²¹ V/m², Vzz comes out as −5.98 (asymmetry 0.79) at Pt. That isn't given as a value, since it's what is left of large parts that cancel, on which our codes have disagreed.", "By Löwdin's projections, As's p orbital along the axis of Vzz holds 0.90 electrons, and the two across it 0.95 each on average. These counts move charge from anions to cations, so they compare only between sites with like neighbours, and to about 0.03 electron. In our tests an imbalance of under 0.2 electron followed the gradient poorly.", "At Se1 and Se2, a coarser mesh of k-points may change the gradient by up to a quarter, or by 0.04 × 10²¹ V/m² where it is small."]}, "run_times": {"this_property": ["r²SCAN+rVV10 single point with electric field gradients, 2 runs (6 atoms): 18 s (1,500 k-points) and 27 s (3,072 k-points) on 16 vCPUs (AMD EPYC).", "r²SCAN+rVV10 single point (6 atoms, 768 k-points): 15 s on 16 vCPUs (AMD EPYC).", "Together these used 16 vCPU-minutes."]}}